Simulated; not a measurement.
{"formula": "Ba5Ag2Zn5", "space_group": "C2/m", "property": "plasma frequency and Fermi velocity", "method": {"name": "r²SCAN", "program": "The DFT code and BoltzTraP2 26.3.1", "known_error": "In our tests on 28 metals, its plasma frequencies missed the measured ones by 13% in the median and were mostly too high, most of all in the magnets Fe and FeSn, at 1.7 and 2.6 times the measured."}, "notes": ["BoltzTraP2 interpolated the bands from 3328 irreducible k-points. The sums over the Fermi surface are at 300 K, without spin–orbit coupling. The plasma frequency is Drude's, unscreened. All electrons are taken to have one mean free path λ, which isn't calculated. Correlations that make electrons heavier are left out."], "values": {"plasma_frequency_eV": 2.8, "rms_fermi_velocity_1e5_m_per_s": 3.75, "resistivity_times_mean_free_path_1e-16_ohm_m2": 25.5, "lowest_plasma_frequency_eV": 2.49, "highest_plasma_frequency_eV": 3.29, "resistivity_times_mean_free_path_along_best_axis_1e-16_ohm_m2": 19.4, "resistivity_times_mean_free_path_along_worst_axis_1e-16_ohm_m2": 31.7}, "structure": {"cell": {"a": 17.981, "b": 4.495, "c": 13.085, "beta": 131.95}, "sites": [["Ba", "2a", 0, 0, 0], ["Ba", "4i", 0.3158, 0, 0.4203], ["Ba", "4i", 0.3846, 0, 0.1943], ["Ag", "4i", 0.3829, 0, 0.7373], ["Zn", "2c", 0, 0, 0.5], ["Zn", "4i", 0.0731, 0, 0.3193], ["Zn", "4i", 0.2911, 0, 0.8423]], "relaxed_in": "r²SCAN", "starting_structure": "a calculated one from the Alexandria database"}, "ground_state": {"method": "r²SCAN", "program": "dft", "energy_above_hull_meV_per_atom": 68, "magnetic_order": "none"}, "notes_on_the_results": {"notes": ["The plasma frequency is 3.29 eV along b, 2.54 at 13° from the normal to the bc plane and 2.49 at 13° from c, with a root mean square of 2.80. On their own k-mesh, these sums have 0.70 states per eV and atom at the Fermi level.", "The resistivity times λ is 19.4 × 10⁻¹⁶ Ω m² along b, 28.8 at 4° from a and 31.7 at 4° from the normal to the ab plane, with a harmonic mean of 25.5."]}, "run_times": {"this_property": ["r²SCAN single point with band energies, 10 runs (12 atoms, 120 k-points): from 11 s (bands at 62 k-points) to 1.9 min (bands at 1,664 k-points) on 16 vCPUs (AMD EPYC), summing to 7.8 min.", "BoltzTraP2, band interpolation and Boltzmann transport, 4 runs (12 atoms): from 2 s (7 bands, 62 irreducible k-points) to 11 s (8 bands, 1,130 irreducible k-points) on 4 vCPUs (Intel Xeon), summing to 18 s.", "BoltzTraP2, band interpolation and Boltzmann transport (12 atoms, 8 bands, 3,328 irreducible k-points): 26 s on 32 vCPUs (AMD EPYC).", "Together these used 2.3 vCPU-hours."]}}